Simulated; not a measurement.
{"formula": "Ru2FeSi", "space_group": "P4/mmm", "property": "plasma frequency and Fermi velocity", "method": {"name": "r²SCAN", "program": "The DFT code and BoltzTraP2 26.3.1", "known_error": "In our tests on 28 metals, its plasma frequencies missed the measured ones by 13% in the median and were mostly too high, most of all in the magnets Fe and FeSn, at 1.7 and 2.6 times the measured."}, "notes": ["BoltzTraP2 interpolated the bands from 507 irreducible k-points. The sums over the Fermi surface are at 300 K, without spin–orbit coupling. The plasma frequency is Drude's, unscreened. All electrons are taken to have one mean free path λ, which isn't calculated. Correlations that make electrons heavier are left out.", "These are the figures of the magnetic order that is given, and can change much with that order.", "The remaining notes are on the crystal's structure and ground state.", "r²SCAN puts the magnetic metals Cr, Fe and Co too low in energy beside many of their compounds, so one that has been made can seem unstable, most of all where that element is among its competing phases.", "r²SCAN can give a metal moments that are too large, or that the real one lacks, and can choose the wrong order."], "structure": {"cell": {"a": 2.947, "c": 5.865}, "sites": [["Ru", "2g", 0, 0, 0.2628], ["Fe", "1c", 0.5, 0.5, 0], ["Si", "1d", 0.5, 0.5, 0.5]], "relaxed_in": "r²SCAN", "starting_structure": "a calculated one from the Open Quantum Materials Database"}, "values": {"plasma_frequency_eV": 4.91, "rms_fermi_velocity_1e5_m_per_s": 5.74, "resistivity_times_mean_free_path_1e-16_ohm_m2": 13.2, "lowest_plasma_frequency_eV": 2.32, "highest_plasma_frequency_eV": 5.79, "resistivity_times_mean_free_path_along_best_axis_1e-16_ohm_m2": 9.53, "resistivity_times_mean_free_path_along_worst_axis_1e-16_ohm_m2": 59.5}, "ground_state": {"method": "r²SCAN", "program": "dft", "energy_above_hull_meV_per_atom": 71, "magnetic_order": "antiferromagnetic"}, "notes_on_the_results": {"notes": ["The plasma frequency is 5.79 eV in the ab plane and 2.32 along c, with a root mean square of 4.91. On their own k-mesh, these sums have 0.36 states per eV and atom at the Fermi level.", "The resistivity times λ is 9.53 × 10⁻¹⁶ Ω m² in the ab plane and 59.5 along c, with a harmonic mean of 13.2.", "The remaining notes are on the crystal's structure and ground state.", "The crystal lies 71 meV per atom above another structure of this formula, one from the Materials Project in space group Fm-3m."]}, "run_times": {"this_property": ["r²SCAN single point with band energies, 5 runs (8 atoms, 864 k-points, spin-polarised): from 11 s (bands at 84 k-points) to 49 s (bands at 507 k-points) on 16 vCPUs (Intel Xeon), summing to 2.1 min.", "BoltzTraP2, band interpolation and Boltzmann transport, 3 runs (8 atoms, 18 bands): from 10 s (84 irreducible k-points) to 22 s (198 irreducible k-points) on 4 vCPUs (AMD EPYC), summing to 50 s.", "Together these used 37 vCPU-minutes."]}}